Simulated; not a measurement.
{"material": "Pn-3m SiC₂N₄(110), distorted by relaxation, on Fm-3m NiSi₂(110)", "what": "A dielectric film's permittivity, and the inverse capacitance of its ideal interface, calculated in r²SCAN+rVV10", "check_against_measurements": "The interface capacitance from this method failed its check against measurements, so it is only an ideal, abrupt interface's and shouldn't be taken for a real device's. On six measured capacitors it did worse than guessing, being about 60 m²/F too low for two of amorphous Al₂O₃, for which sapphire stood in, and from 7 too low to 9 too high for the others. The permittivities were far better than guessing, but also missed the bars that were set beforehand: the static one through a few crystals with soft modes, and the electronic one narrowly.", "cell": {"method": "Both lattices are from r²SCAN+rVV10 in VASP, and the electrode is strained to fit the film. This is the pair's smallest fit, whose faces needn't be those that would grow. The learned potential PET-MAD, with D3's dispersion, relaxed 32 placings and chose the endings and how the two lie. r²SCAN+rVV10 in our DFT code then relaxed the stack to 0.01 eV/Å, within any symmetry that it nearly had, and with the electrode's last 3 Å held where that potential left it. The DFT runs have no spin. It wasn't searched for unstable modes, and nothing tests whether the two would react.", "film": {"bulk_lattice_lengths_A": [6.639, 6.639, 6.639], "atoms": 70, "thickness_between_outer_atoms_A": 18.1, "plane_at_the_interface_before_relaxing": "1 N"}, "electrode": {"bulk_lattice_lengths_A": [5.375, 5.375, 5.375], "atoms": 45, "thickness_between_outer_atoms_A": 7.7, "plane_at_the_interface_before_relaxing": "3 Ni and 6 Si", "strain_in_the_plane": "+0.9% and +0.9%"}, "shortest_distance_across": "1.88 Å, from the electrode's Si to the film's N"}, "warnings": ["Some of these results are doubtful; see the notes after them."], "with_frozen_ions": {"method": "r²SCAN+rVV10, with electrons and then holes drawn in by a charged sheet over the film. The ions are frozen.", "program": "our DFT code", "no_value": "The gate changed the filling of the film's own levels by more than our limit, which is 2% of the added carriers, with both electrons and holes. That says nothing of a real stack's leakage, since this functional's gaps are too narrow and the levels may belong to the film's cut faces."}, "bulk_crystal": {"method": "The dielectric response of the film's bulk crystal in r²SCAN+rVV10, along the film's normal, at 0 K and in a fixed cell", "program": "our DFT code", "known_error": "Against measurements, the electronic value was 5% too high on average (41 crystals). The static one was a median of 5% off (43), but up to 60% too high where a mode is soft, and over three times too high in rutile.", "why_null": "The crystal has an unstable mode at 0 K, and so no static permittivity.", "pressure_at_this_lattice_GPa": -0.1, "static_permittivity": null, "electronic_permittivity": 2.49}, "structure": {"about": "As relaxed above. The first 70 atoms are the film's.", "cell_in_the_plane_A": [[6.639, 0.0], [0.0, 9.39]], "symbols": "N C N Si Si C C N N N N N N C C N N Si Si C C N N N N N N C C N N Si Si C C N N N N N N C C N N Si Si C C N N N N N N C C N N Si Si C C N N N N N C N Ni Si Si Ni Si Si Ni Si Si Ni Si Si Ni Si Si Ni Si Si Ni Si Si Ni Si Si Ni Si Si Ni Si Si Ni Si Si Ni Si Si Ni Si Si Ni Si Si Ni Si Si", "positions_A": "3.76 2.47 31.05; 2.90 2.40 31.85; 1.95 2.32 32.71; 7.02 2.33 32.18; 4.43 7.16 31.38; 5.68 4.79 32.29; 5.36 9.53 32.42; 5.21 5.89 32.05; 6.19 3.76 32.60; 4.59 8.63 32.12; 6.09 10.41 32.78; 2.80 6.88 31.05; 0.35 2.19 30.44; 1.86 6.38 30.48; 1.16 1.75 29.68; 0.90 5.87 29.95; 1.87 1.23 28.83; -0.43 6.09 28.96; 3.33 1.32 28.04; 4.77 8.41 29.08; 4.76 3.69 28.52; 4.34 9.38 28.59; 5.18 7.37 29.69; 4.27 2.70 28.05; 5.25 4.72 28.91; 2.96 0.95 26.41; 0.01 6.66 27.43; 1.81 0.97 25.99; 0.91 6.42 26.65; 0.68 0.96 25.58; 1.77 6.21 25.84; -0.47 1.31 24.39; 3.02 5.98 24.72; 4.59 3.65 24.92; 4.58 8.36 24.50; 3.87 4.59 25.17; 5.33 2.72 24.74; 4.02 7.32 24.75; 5.14 9.38 24.24; 2.36 5.80 23.18; 0.38 1.55 22.93; 1.65 5.37 22.31; 1.46 1.12 22.57; 0.98 4.93 21.41; 2.56 0.72 22.24; -0.18 4.97 20.18; 3.42 0.23 20.87; 4.79 7.18 20.86; 5.09 2.47 20.26; 4.27 8.21 21.22; 5.27 6.11 20.57; 4.44 1.47 20.40; 5.76 3.45 20.06; 2.30 -0.08 19.63; 0.56 5.39 18.73; 1.15 9.13 19.34; 1.18 5.00 17.76; 6.63 8.94 19.04; 1.74 4.69 16.75; 5.87 8.84 17.52; 3.22 4.21 16.00; 4.23 1.71 16.88; 4.72 6.32 17.01; 3.50 2.63 16.60; 4.91 0.77 17.20; 4.46 5.19 16.69; 4.99 7.43 17.39; 0.56 8.86 16.41; 1.23 9.36 15.59; 1.86 0.51 14.65; 5.25 0.58 6.12; 0.88 1.32 6.00; 2.97 9.23 6.00; 1.92 0.57 8.03; 1.91 7.62 7.89; 6.36 9.17 7.89; 5.24 0.59 9.82; 0.79 1.37 9.81; 3.05 9.16 9.82; 1.92 0.57 11.64; 1.89 7.62 11.71; 6.37 9.12 11.70; 5.23 0.54 13.45; 0.72 1.42 13.42; 3.10 9.10 13.48; 0.82 3.71 6.12; 3.09 4.45 6.00; 5.19 2.97 6.00; 4.13 3.70 8.03; 4.12 1.36 7.89; 1.93 2.91 7.89; 0.81 3.69 9.82; 3.01 4.50 9.86; 5.24 2.92 9.87; 4.09 3.72 11.76; 4.10 1.40 11.71; 1.94 2.90 11.72; 0.76 3.71 13.45; 2.94 4.51 13.69; 5.26 2.86 13.63; 3.03 6.84 6.12; 5.30 7.58 6.00; 0.76 6.10 6.00; 6.35 6.83 8.03; 6.33 4.49 7.89; 4.15 6.04 7.89; 3.04 6.83 9.80; 5.22 7.63 9.83; 0.85 6.02 9.82; 6.37 6.82 11.64; 6.30 4.51 11.70; 4.18 6.06 11.72; 3.03 6.83 13.47; 5.28 7.57 13.63; 0.81 6.07 13.66"}, "notes_on_the_results": {"warnings": ["In the film's middle, bonds have changed by 0.01 Å rms and the spacing by −16.1%. So it is no longer quite the named crystal."]}, "run_times": ["structure search with the learned potential PET-MAD and D3 (115 atoms): 1,139 s on 16 vCPUs (AMD EPYC).", "r²SCAN+rVV10 relaxation of the stack in our DFT code (115 atoms): 1,556 s on 16 vCPUs (AMD EPYC).", "r²SCAN+rVV10 gating of the stack with frozen ions in our DFT code, 2 runs (115 atoms): 392 to 423 s each on 16 vCPUs (AMD EPYC).", "r²SCAN+rVV10 dielectric response of the bulk crystal in our DFT code (14 atoms): 50 s on 16 vCPUs (AMD EPYC)."]}